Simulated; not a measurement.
{"formula": "ScMn2Al4", "space_group": "I4/mmm", "property": "plasma frequency and Fermi velocity", "method": {"name": "r²SCAN", "program": "The DFT code and BoltzTraP2 26.3.1", "known_error": "In our tests on 28 metals, its plasma frequencies missed the measured ones by 13% in the median and were mostly too high, most of all in the magnets Fe and FeSn, at 1.7 and 2.6 times the measured."}, "notes": ["BoltzTraP2 interpolated the bands from 434 irreducible k-points. The sums over the Fermi surface are at 300 K, without spin–orbit coupling, averaged over magnetic domains. The plasma frequency is Drude's, unscreened. All electrons are taken to have one mean free path λ, which isn't calculated. Correlations that make electrons heavier are left out.", "These are the figures of the magnetic order that is given, and can change much with that order.", "The remaining notes are on the crystal's structure and ground state.", "r²SCAN can give a metal moments that are too large, or that the real one lacks, and can choose the wrong order."], "caution": "The crystal's structure or ground state is in some doubt; see the notes after the results.", "structure": {"cell": {"a": 6.534, "c": 5.134}, "sites": [["Sc", "2a", 0, 0, 0], ["Mn", "4d", 0, 0.5, 0.25], ["Al", "8h", 0.3022, 0.3022, 0]], "relaxed_in": "r²SCAN", "starting_structure": "a calculated one from the Alexandria database"}, "values": {"plasma_frequency_eV": 2.97, "rms_fermi_velocity_1e5_m_per_s": 3.24, "resistivity_times_mean_free_path_1e-16_ohm_m2": 19.0, "lowest_plasma_frequency_eV": 2.9, "highest_plasma_frequency_eV": 3.12, "resistivity_times_mean_free_path_along_best_axis_1e-16_ohm_m2": 17.4, "resistivity_times_mean_free_path_along_worst_axis_1e-16_ohm_m2": 20.0}, "ground_state": {"method": "r²SCAN", "program": "dft", "energy_above_hull_meV_per_atom": 57, "magnetic_order": "antiferromagnetic"}, "notes_on_the_results": {"notes": ["The plasma frequency is 2.90 eV in the ab plane and 3.12 along c, with a root mean square of 2.97. On their own k-mesh, these sums have 0.50 states per eV and atom at the Fermi level.", "The resistivity times λ is 20.0 × 10⁻¹⁶ Ω m² in the ab plane and 17.4 along c, with a harmonic mean of 19.0.", "The remaining notes are on the crystal's structure and ground state.", "The crystal's relaxation began in space group Immm with 7 atoms in the primitive cell, and ended within 0.03 Å of the higher symmetry of space group I4/mmm.", "In its magnetic order, a distortion strains the crystal by up to 0.4% and shifts atoms by up to 0.01 Å, which is averaged out in the structure that is given."]}, "run_times": {"this_property": ["r²SCAN single point with band energies, 5 runs (14 atoms, 384 k-points, spin-polarised): from 22 s (bands at 75 k-points) to 38 s (bands at 320 k-points) on 16 vCPUs (AMD EPYC), summing to 2.6 min.", "BoltzTraP2, band interpolation and Boltzmann transport, 3 runs (14 atoms, 14 bands): from 4 s (186 irreducible k-points) to 7 s (434 irreducible k-points) on 4 vCPUs (AMD EPYC), summing to 16 s.", "Together these used 42 vCPU-minutes."]}}